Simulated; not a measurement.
{"formula": "Ca4Ag2Au", "space_group": "R-3m", "property": "Mössbauer parameters", "of": {"nucleus": "197Au"}, "method": {"name": "r²SCAN", "program": "dft", "known_error": "Those of linear gold(I) were 11 to 38% too small, and those of square-planar gold(III) up to 1.9 mm/s off, most of all where the measured one is near zero."}, "notes": ["Spin–orbit coupling is left out, which can move the gradients at and beside Au. In our tests it moved some heavy elements' by next to nothing, and Bi's in Bi₂Se₃ by over half.", "The line was fitted to shifts from −1.47 to +2.45 mm/s, so one outside that range may be further off."], "values": {"sites": {"Au": {"isomer_shift_mm_per_s": null, "quadrupole_splitting_mm_per_s": -0.05, "Vzz_1e21_V_per_m2": -0.52, "asymmetry": 0, "Vzz_axis": "along c (towards a neighbouring Ca)"}}}, "structure": {"cell": {"a": 5.157, "c": 25.332}, "sites": [["Ca", "6c", 0, 0, 0.1235], ["Ca", "6c", 0, 0, 0.3733], ["Ag", "6c", 0, 0, 0.2499], ["Au", "3a", 0, 0, 0]], "relaxed_in": "r²SCAN", "starting_structure": "a calculated one from the Alexandria database"}, "ground_state": {"method": "r²SCAN", "program": "dft", "energy_above_hull_meV_per_atom": 84, "magnetic_order": "none"}, "notes_on_the_results": {"notes": ["The parameters are for atoms at rest. Velocities are for the γ ray of 77.3 keV. The splitting has the sign of eQVzz, for the ground level's tabulated quadrupole moment Q of +547 mb (Stone, IAEA, INDC(NDS)-0833, 2021).", "At Au the isomer shift comes out as +6.08 mm/s.", "At Au, a coarser mesh of k-points changes the quadrupole splitting by 0.01 mm/s.", "By Löwdin's projections in the DFT code, Au's d orbitals hold 9.69 electrons, and dxy + dx²−y² − (dxz + dyz)/2 − dz² is 0.00, with z along the axis of Vzz. These counts move charge from anions to cations, so they compare only between sites with like neighbours, and to about 0.03 electron. A positive imbalance makes Vzz more positive, but uneven p orbitals, which aren't counted, often outweigh it.", "The isomer shift is against a source in Pt, from the density at the nucleus by a straight line that is fitted to the measured shifts of 12 sites. It misses those by nearly a fifth of their range, so the shift isn't given as a value."]}, "run_times": {"this_property": ["r²SCAN single point with electric field gradients (7 atoms, 2,048 k-points): 87 s on 4 vCPUs (Intel Xeon).", "r²SCAN single point with electric field gradients on a coarser k-mesh as a check (7 atoms, 1,323 k-points): 56 s on 4 vCPUs (Intel Xeon).", "r²SCAN single point (7 atoms, 500 k-points): 23 s on 4 vCPUs (Intel Xeon).", "Together these used 11 vCPU-minutes."]}}